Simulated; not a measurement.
{"formula": "AgNi4Se8", "space_group": "F-43m", "property": "optical response and colour of a metal", "method": {"name": "r²SCAN", "program": "dft", "known_error": "In our tests on 21 metals, its reflectance near 633 nm missed the measured one by 4 percentage points in the median, but by 19 to 28 in copper, TiN and AuAl₂, and in an earlier test by 38 in VN."}, "notes": ["The spectrum is that of independent particles, without local fields or spin–orbit coupling. The free electrons' damping isn't calculated, but taken as 0.1 eV. The transitions between bands are smeared by 0.1 eV, and their lifetimes, which would smooth peaks and dips, are left out.", "A reflectance is a flat surface's at normal incidence, and the colour is that of its mirror reflection in daylight. They and ε are means over polarisations. The film is free-standing and has that mean ε, and the sunlight is AM1.5G. The sphere is far smaller than the wavelength, and a value for a range is a mean over photon energy.", "The lowest plasmon is taken as the first energy at which ε₁ rises through zero with an ε₂ under 2, or under 5 if that zero is sharp. The strongest peak of energy loss can lie far higher. Over 8 eV ε₁ often grazes zero, so the plasmon can be many eV wide, and another zero could have counted. Its energy hasn't been tested against measurement."], "values": {"unscreened_plasma_energy_of_free_electrons_eV": 2.5, "lowest_plasmon_eV": 19.25, "interband_onset_eV": null, "reflectance_percent": {"450 nm": 41, "550 nm": 46, "633 nm": 50, "650 nm": 51}, "permittivity_at_633_nm": {"ε1": -1.6, "ε2": 14}, "interband_ε2": {"0.5 eV": 14, "0.75 eV": 32, "1 eV": 30, "1.25 eV": 33, "1.5 eV": 21, "2 eV": 13, "3 eV": 9.1, "5 eV": 3.3}, "plasmonic_quality_−ε1/ε2_at_633_nm": 0.12, "colour_CIELAB": {"L*": 74, "a*": 2, "b*": 5, "C*": 5}, "sunlight_absorbed_by_an_opaque_piece_percent": 48, "daylight_through_a_10_nm_film_percent": 36, "absorption_of_a_small_sphere_in_water_um2_per_um3": {"400 to 700 nm": 23, "700 to 1350 nm": 5.9}, "mean_interband_ε2_from_800_to_2500_nm": 28}, "structure": {"cell": {"a": 10.173}, "sites": [["Ag", "4a", 0, 0, 0], ["Ni", "16e", 0.3777, 0.3777, 0.3777], ["Se", "16e", 0.142, 0.142, 0.142], ["Se", "16e", 0.6122, 0.6122, 0.6122]], "relaxed_in": "r²SCAN", "starting_structure": "a calculated one from the Alexandria database"}, "ground_state": {"method": "r²SCAN", "program": "dft", "energy_above_hull_meV_per_atom": 38, "magnetic_order": "none"}, "notes_on_the_results": {"notes": ["The mean ε₁ first rises through zero at 0.46 eV, but with an ε₂ of 20 that is too damped to count as a plasmon. The lowest zero that is sharp, or has little loss, is the plasmon at 19.25 eV.", "Up to 8 eV, the mean ε₂ of the transitions between bands has a local peak of 38 at 0.9 eV. It is already over 1 at 0.3 eV, the lowest energy that is looked at, so no onset is given. A clear window, in which it stays under 1 just above the plasmon, is looked for only where the plasmon lies under 5 eV.", "Between 0.5 and 5 eV, a small sphere of it in water absorbs with its most prominent peak at 4.52 eV, where its cross-section for each volume is 82 μm² per μm³ and ε is −0.83 + 4.1i. The sphere's plasmon needs ε₁ near −3.5 and a small ε₂."]}, "run_times": {"this_property": ["r²SCAN single point with independent-particle optics (13 atoms, 6×6×6 k-mesh, 209 bands, k·p interpolation between the k-points): 1.7 min on 4 vCPUs (AMD EPYC)."]}}